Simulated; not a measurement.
{"material": "A free film of monoclinic (P2₁/c) ZrO2 with (-111) faces, 5 layers of cations thick, at +1.5% biaxial strain, bare", "series": ["A free film of monoclinic (P2₁/c) ZrO2 with (-111) faces, 5 layers of cations thick, bare. What changes is the strain.", "A free film of a compound in the phase monoclinic (P2₁/c) with (-111) faces, 5 layers of cations thick, at +1.5% biaxial strain, bare. What changes is the compound.", "A free film of ZrO2 with faces that come from the fluorite cube's {111}, 5 layers of cations thick, at +1.5% biaxial strain, bare. What changes is the phase and its face."], "method": "Plane-wave PAW DFT in VASP 6.6.1, with static nuclei and a 600 eV cutoff, on a neutral periodic film of Zr20O40 with 14 Å of vacuum and a dipole correction. It was cut from the crystal's r²SCAN+rVV10 structure (indexed on a cell of 5.130, 5.234 and 5.291 Å at 90.0°, 99.1° and 90.0°), with a face of 6.861 × 7.438 Å at 63.6°. Energies are on a 1×2 k-mesh that is shifted off Γ. Levels are on a 2×2 one with Γ, which can miss a band's edge, and so are HSE06's energies, as differences from r²SCAN+rVV10's. One-shot HSE06 is HSE06's energy and levels on r²SCAN+rVV10's orbitals, without self-consistency. There is no vibrational energy, substrate or electrode. The learned potential PET-MAD, with an electrostatic term of ours, relaxed 260 arrangements of a face on 1 cut between the layers of cations, with the inside held, and then 10 whole films. It also relaxed 3 starts made from the forms that like films take at another thickness or strain, in a smaller cell or in a like compound. With steps from PET-MAD, r²SCAN+rVV10 relaxed 1 structure. No larger cell was searched, and no other phase unless this film or a like one fell into it. Every atom was free, with no symmetry. The other functionals' values are single points on that structure and on its crystal's. By our own marks, a film keeps its phase if at most a twentieth of its middle layers' bonds break, as few are new, and as vectors they lie within 0.42 Å of the crystal's on average. A bond that moves by over 1.2 Å counts as broken.", "known_errors": ["r²SCAN+rVV10's bare surface energies, as means over Wulff shapes, against 17 measured on oxides, nearly all by calorimetry on powders: 28% off on average (our mark is 25%), and 7 are too large in size; the changes between them are 79% off (mark 50%), and 37 of 49 go the right way. This missed our marks. The measurements disagree too: monoclinic ZrO2 has 3.45 J/m² by its heat of solution (Radha et al., 2009), and 1.93 by that of adsorbing water (Drazin and Castro, 2015).", "r²SCAN+rVV10's shifts of the outer atoms, against 18 from diffraction on TiO2, Al2O3, MgO and ZnO: 64% off on average (our mark is 40%), and 12 are too large in size; 16 of 18 have the right sign. This missed our marks.", "The crystals' ionisation energies in HSE06, one-shot or self-consistent, against 9 from photoemission on oxides and GaN: 7% off on average (our mark is 10%), and 3 are too large in size; the changes between them are 71% off (mark 50%), and 24 of 27 go the right way. This missed our marks.", "A search with twice the effort, from another seed, found a lower form, by over 0.02 J/m², in 0 of 40 bare films that keep their phase. The largest gain was 0.00 J/m², or 0% of their mean surface energy.", "The records give the forms so found, but a film with no such start may have missed as much.", "In PBEsol, Quantum ESPRESSO's energies for each area differ from VASP's by 1.1% on average, in 82 of our bare films.", "On average over the 319 of our bare ZrO2 films that had both, one-shot HSE06 differs from self-consistent HSE06 by 0.2% in the energy for each area, +0.05 eV (+0.6%) in the ionisation energy and +0.12 eV (+2.4%) in the gap."], "thickness_at_the_crystal's_density_nm": 1.57, "r²SCAN+rVV10_phase": "Of the 50 bonds that its middle has as cut, it has broken 0, and it has made 0 new. As vectors they lie 0.03 Å from the crystal's. The coordination there is 6.7. So it keeps its phase.", "energies": {"about": "The film's energy over that of its crystal under the same strain, for the area of its two faces, so it's their mean.", "surface_energy_J_per_m2": {"r²SCAN+rVV10": 1.411, "r²SCAN": 1.198, "PBEsol": 1.14, "LDA": 1.347, "one-shot HSE06": 1.112, "spread_as_percent_of_the_main_value": 21}, "the_compound's_usual_phase": "monoclinic (P2₁/c)", "the_film's_energy_over_that_phase's_crystal_meV_per_cation": {"r²SCAN+rVV10": 421.0, "r²SCAN": 353.7, "PBEsol": 349.3, "LDA": 427.2, "one-shot HSE06": 335.8}, "its_own_crystal's_part_of_that_meV_per_cation": {"r²SCAN+rVV10": 18.4, "r²SCAN": 11.7, "PBEsol": 23.9, "LDA": 42.7, "one-shot HSE06": 18.5}}, "r²SCAN+rVV10_stress": {"about": "The film's stress beyond its crystal's, as the mean of its two faces. It's positive where a face would shrink, and x is along the cell's first axis.", "surface_stress_N_per_m": {"xx": 3.96, "yy": 2.24, "xy": 0.07}, "the_crystal's_own_GPa": {"xx": 4.94, "yy": 6.03, "xy": 0.76}}, "levels_eV": {"the_top's_vacuum_over_the_bottom's": {"r²SCAN+rVV10": 0.0, "r²SCAN": 0.0, "PBEsol": 0.0, "LDA": 0.0}, "about_the_edges": "Against the vacuum beside each face. The film's own edges are its last filled and first empty levels, wherever in the film they lie. The crystal's edges are those of the bulk, placed by the mean potential at the middle layers' cations, so they leave out surface states and confinement.", "the_film's_own_edges": {"r²SCAN+rVV10": {"top": {"ionisation_energy": 6.77, "electron_affinity": 2.82}, "bottom": {"ionisation_energy": 6.77, "electron_affinity": 2.82}, "gap": 3.95}, "one-shot HSE06": {"top": {"ionisation_energy": 7.52, "electron_affinity": 2.38}, "bottom": {"ionisation_energy": 7.52, "electron_affinity": 2.38}, "gap": 5.14}}, "the_crystal's_edges": {"r²SCAN+rVV10": {"top": {"ionisation_energy": 7.05, "electron_affinity": 2.9}, "bottom": {"ionisation_energy": 7.05, "electron_affinity": 2.9}, "gap": 4.16}, "one-shot HSE06": {"top": {"ionisation_energy": 7.78, "electron_affinity": 2.46}, "bottom": {"ionisation_energy": 7.78, "electron_affinity": 2.45}, "gap": 5.32}}}, "r²SCAN+rVV10_structure": {"about": "Coordinations are Hoppe's effective ones, with their weighted bond lengths. An anion's charge is Bader's, with its hydrogens'. A face's anions are those down to 1.2 Å under its outer layer of cations.", "space_group_within_0.05_A": "P-1", "its_cut_leaves_two_like_faces": true, "the_crystal": {"coordination": 6.7, "bond_A": 2.151, "bader_charge_e": 2.68, "anions": ["4 O on 3 cations at 2.10 Å, -1.31 e", "4 O on 4 cations at 2.22 Å, -1.37 e"]}, "layers_of_cations_from_the_top": {"coordination": [5.7, 6.7, 6.7, 6.7, 5.7], "bond_A": [2.133, 2.152, 2.151, 2.152, 2.133], "bader_charge_e": [2.64, 2.68, 2.68, 2.68, 2.64]}, "spacings_between_them_A": [3.143, 3.132, 3.132, 3.143], "their_changes_from_the_crystal's_percent": [0.4, 0.0, 0.0, 0.3], "each_face's_anions_and_any_foreign_ones_inside": {"top": ["1 O on 2 cations at 1.99 Å, -1.21 e", "4 O on 3 cations at 2.18 Å, -1.34 e", "2 O on 4 cations at 2.22 Å, -1.36 e"], "bottom": ["1 O on 2 cations at 1.99 Å, -1.21 e", "4 O on 3 cations at 2.18 Å, -1.34 e", "2 O on 4 cations at 2.22 Å, -1.36 e"]}, "cell_A": [[6.861, 0.0, 0.0], [3.304, 6.664, 0.0], [0.0, 0.0, 29.0]], "fractional_positions": {"O": "0.7945 0.1999 0.7582; 0.1741 0.3331 0.7422; 0.7117 0.8405 0.7389; 0.4108 0.5075 0.7257; 0.1456 0.8712 0.7198; 0.8167 0.5153 0.6915; 0.3743 0.0378 0.6857; 0.7312 0.1634 0.6731; 0.1076 0.5901 0.6513; 0.4715 0.6991 0.6377; 0.0292 0.2173 0.6310; 0.7133 0.8653 0.6133; 0.4364 0.2457 0.6020; 0.1188 0.8895 0.5848; 0.6776 0.4130 0.5791; 0.0459 0.5262 0.5664; 0.4110 0.9507 0.5422; 0.7738 0.0703 0.5285; 0.3365 0.5875 0.5230; 0.0150 0.2365 0.5052; 0.7419 0.6124 0.4948; 0.4204 0.2614 0.4770; 0.9831 0.7787 0.4714; 0.3460 0.8984 0.4578; 0.7110 0.3227 0.4335; 0.0794 0.4361 0.4208; 0.6381 0.9596 0.4152; 0.3206 0.6035 0.3980; 0.0437 0.9839 0.3867; 0.7277 0.6317 0.3690; 0.2854 0.1500 0.3622; 0.6493 0.2590 0.3487; 0.0260 0.6852 0.3269; 0.3825 0.8111 0.3143; 0.9402 0.3336 0.3085; 0.6114 0.9776 0.2802; 0.3461 0.3413 0.2742; 0.0450 0.0085 0.2611; 0.5828 0.5156 0.2578; 0.9623 0.6489 0.2418", "Zr": "0.5432 0.1871 0.7276; 0.0556 0.6292 0.7188; 0.0076 0.1845 0.7098; 0.4961 0.7368 0.7093; 0.8339 0.5550 0.6195; 0.3527 0.0125 0.6119; 0.7942 0.1025 0.6046; 0.3199 0.5519 0.5960; 0.1367 0.9284 0.5112; 0.6610 0.3751 0.5027; 0.0958 0.4737 0.4972; 0.6204 0.9206 0.4888; 0.4370 0.2971 0.4039; 0.9630 0.7469 0.3954; 0.4044 0.8368 0.3881; 0.9230 0.2943 0.3805; 0.2608 0.1122 0.2906; 0.7493 0.6640 0.2902; 0.7015 0.2194 0.2811; 0.2138 0.6616 0.2724"}}, "run_times": ["a crystal's r²SCAN+rVV10 relaxation in VASP, with steps from PET-MAD (12 atoms): 274 s on 16 vCPUs (AMD EPYC).", "a crystal's r²SCAN+rVV10 relaxation in VASP, with steps from PET-MAD (12 atoms): 875 s on 8 vCPUs (AMD EPYC).", "a search of the faces with the learned potential PET-MAD, 2 runs (60 atoms): 100 to 333 s each on 16 vCPUs (AMD EPYC).", "a film's r²SCAN+rVV10 relaxation in VASP, with steps from PET-MAD (60 atoms): 589 s on 16 vCPUs (AMD EPYC).", "relaxations with the learned potential PET-MAD, 2 runs (60 atoms): 43 to 48 s each on 8 vCPUs (AMD EPYC, Intel Xeon).", "a film's single points in VASP, in r²SCAN+rVV10, r²SCAN, PBEsol and the LDA, with Bader's charges by critic2 (60 atoms): 1,619 s on 16 vCPUs (Intel Xeon).", "a film's one-shot HSE06 single point in VASP, after one in r²SCAN+rVV10 (60 atoms): 1,189 s on 16 vCPUs (AMD EPYC).", "a crystal's single points in VASP, in r²SCAN+rVV10, r²SCAN, PBEsol and the LDA, with Bader's charges by critic2, 2 runs (12 atoms): 202 to 253 s each on 8 vCPUs (AMD EPYC).", "a crystal's one-shot HSE06 single point in VASP, after one in r²SCAN+rVV10, 3 runs (12 atoms): 197 to 276 s each on 8 vCPUs (AMD EPYC).", "a crystal's single points in VASP, in r²SCAN+rVV10, r²SCAN, PBEsol and the LDA, with Bader's charges by critic2 (12 atoms): 179 s on 16 vCPUs (AMD EPYC)."]}